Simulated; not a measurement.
{"material": "amorphous Ge₅₄Nb₄₆ oxide", "family": "optical oxide films and glasses", "design": {"base": "Ge", "second": "Nb", "second_percent": 46, "third": null, "third_percent": 0, "fourth": null, "fourth_percent": 0}, "nominal_atomic_percent": {"Ge": 16.72, "Nb": 14.24, "O": 69.04}, "method": "The learned potential PET-MAD-S 1.6 cooled 6 melts of about 98 atoms (starting temperature 3400 to 4000 K) at 74 to 88 K/ps, with its pressure corrected to DFT's, to 45% of their starting temperature, and then to 300 K in a few ps. r²SCAN+rVV10 then relaxed each glass's atoms and volume at 0 K. Springs kept the hot anions from pairing. So fast a quench leaves more disorder than a real glass has, and the composition may really crystallise or unmix. VASP then calculated the cells in r²SCAN+rVV10 at one k-point, without spin. A cell counts as relaxed if no force is over 0.15 eV/Å. A learned potential proposes how the ions follow a strain or a field, and directions in which it slides are pinned. That can leave one cell's modulus a fifth too high. The moduli are Voigt's averages, an upper bound. Neighbours are counted within 1.32 times the cation's usual distance to its three nearest anions, and their means are over the cations. The mean bond length averages each kind of bond's median. The formation energy is from the elements' crystals and molecules, whose runs had their own cutoff and k-meshes, with no correction. The electrons' responses are plain r²SCAN's. The spectrum is of independent electrons on a finer mesh, with the empty bands raised by HSE06's shift. Tauc's line is fitted where α is 30,000 to 200,000 per cm, and no gap is given where it ends well below the cells' lowest transitions. The index is at 633 nm, from ε∞ in a finite field, with that spectrum's dispersion.", "check_against_measurements": {"summary": "Against measurements on dense films and bulk glasses of oxides and oxynitrides, this method's mean error, and its root-mean-square error in a change, were: density 1% low and 5% (45 cases); Young's modulus 18% low and 21% (29 cases); index 1% high and 3% (34 cases); dielectric constant κ 3% low and 37% (76 cases); Tauc gap 13% low and 23% (31 cases, and 1 with no value). Over amorphous materials of all sorts, they were 1% high and 2% for 50 bond lengths, and 1% high and 13% for 53 coordination numbers. No formation energy or thermal conductivity was compared.", "properties": {"density": {"bar": "met", "least_change_taken_as_resolved": "12%"}, "Young's modulus": {"bar": "missed, with an error in a change of 21% (23% among films), against a bar of 11% and 64% for predicting no change", "least_change_taken_as_resolved": "26%"}, "refractive index": {"bar": "missed, with an error in a change of 4.1% among films, against a bar of 3.5% and 19% for predicting no change", "least_change_taken_as_resolved": "7%"}, "dielectric constant κ": {"bar": "missed, with an error in a change of 37% (45% among films), against a bar of 15% and 90% for predicting no change", "least_change_taken_as_resolved": "57%"}, "Tauc gap": {"bar": "missed, with an error in a change of 23%, against a bar of 9% and 39% for predicting no change", "least_change_taken_as_resolved": "26%"}, "mean bond length": {"bar": "missed, with an error in a change of 2.7% among films, against a bar of 2% and 22% for predicting no change", "least_change_taken_as_resolved": "4%"}, "mean coordination number": {"bar": "missed, with an error in a change of 13% (15% among films), against a bar of 10% and 69% for predicting no change", "least_change_taken_as_resolved": "17%"}}}, "density_g_per_cm3": {"mean": 3.72, "standard_error": 0.132, "cells": 6}, "youngs_modulus_gpa": {"mean": 49.264, "standard_error": 4.251, "cells": 6}, "refractive_index": {"mean": 1.808, "standard_error": 0.045, "cells": 4}, "static_dielectric_constant": {"mean": 10.026, "standard_error": 0.997, "cells": 4}, "tauc_gap_ev": {"mean": 4.574, "standard_error": 0.022, "cells": 4}, "mean_coordination": {"mean": 4.59, "standard_error": 0.036, "cells": 6}, "mean_bond_length_angstrom": {"mean": 1.843, "standard_error": 0.003, "cells": 6}, "formation_energy_ev_per_atom": {"mean": -2.253, "standard_error": 0.007, "cells": 6}, "reuss_lower_bound_on_youngs_modulus_gpa": 43.384, "neighbours": {"Ge": {"O": {"number": 4.101, "median_distance_angstrom": 1.755}}, "Nb": {"O": {"number": 5.167, "median_distance_angstrom": 1.925}}, "O": {"Ge": {"number": 0.995, "median_distance_angstrom": 1.755}, "Nb": {"number": 1.064, "median_distance_angstrom": 1.925}}}, "spectrum": {"note": "Near and below the gap it includes the defect states that so fast a quench leaves.", "photon_energy_ev": [3.6, 4.1, 4.6, 5.1, 5.6, 6.1, 6.6, 7.1, 7.6], "epsilon_2": [0.0, 0.001, 0.054, 0.546, 1.737, 2.841, 3.543, 3.336, 3.029]}, "notes_on_the_results": {"remarks": ["HSE06's highest filled and lowest empty levels at Γ, which may be a defect's, lie 4.33, 4.35, 4.41, 4.21 eV apart in the cells. It puts the six levels on each side of the gap 1.13 eV further apart, on average, than r²SCAN does.", "Tauc's line is fitted to the cells' mean r²SCAN spectrum of independent electrons, raised by that much, where α is 30,000 to 200,000 cm⁻¹. α first reaches 10,000 cm⁻¹ at 4.75 eV and 100,000 cm⁻¹ at 5.30 eV.", "The cells' own indices are 1.874, 1.825, 1.671, 1.856, and those cells' mean density is 3.651 g/cm³."]}, "run_times": ["melt and quench on the learned potential PET-MAD-S 1.6 (with VASP's single points, to correct its pressure), 6 runs (97 to 100 atoms): 5,330 to 10,030 s each on 4 vCPUs (AMD EPYC, Intel Xeon).", "r²SCAN+rVV10 relaxation in VASP, 6 runs (97 to 100 atoms): 824 to 2,080 s each on 16 vCPUs (AMD EPYC, Intel Xeon).", "r²SCAN response to a field in VASP, 4 runs (97 to 100 atoms): 2,115 to 4,668 s each on 16 vCPUs (AMD EPYC, Intel Xeon).", "r²SCAN+rVV10 force constants in VASP, 4 runs (97 to 100 atoms): 1,403 to 2,148 s each on 16 vCPUs (AMD EPYC, Intel Xeon).", "r²SCAN+rVV10 elastic constants in VASP, 6 runs (97 to 100 atoms): 1,696 to 3,983 s each on 16 vCPUs (AMD EPYC, Intel Xeon).", "HSE06 levels in VASP, 4 runs (97 to 100 atoms): 343 to 457 s each on 16 vCPUs (AMD EPYC).", "r²SCAN optical spectrum in VASP, 4 runs (97 to 100 atoms): 995 to 1,513 s each on 16 vCPUs (AMD EPYC, Intel Xeon).", "r²SCAN response to a field in VASP (again, by damped steps, as the Born charges had missed their sum rule), 3 runs (97 to 100 atoms): 6,866 to 11,798 s each on 16 vCPUs (AMD EPYC)."]}